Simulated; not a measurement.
{"material": "amorphous SiO₂/largely crystalline HfO₂ with an oxide layer of 50% Ba and 50% Ga", "family": "dipole layers between amorphous silica and largely crystalline hafnia", "design": {"dopant": "Ga", "codopant": "Ba", "share": 50}, "added_cations_1e14_per_cm2": {"Ba": 3.63, "Ga": 3.63}, "method": "Learned potentials made this structure. NEP89 quenched the two films, and PET-MAD relaxed them, and then, with every mass set to 25 u, melted the middle of the stack at 5000 K, held it at 3200 K for 4.5 ps, cooled it to 1400 K in 9 ps and then to 100 K, and relaxed it. r²SCAN at 500 eV (PAW, Γ point, dipole correction) then relaxed it for up to 12 steps, towards 0.12 eV/Å. Atoms tagged 0 stayed where the potentials put them, and those tagged 2 moved as one body. The undoped stacks' and crystalline oxides' values were calculated beforehand in the DFT code, with the same PAW files. A threshold shift is the vacuum step of a blank, which is the same stack with a layer of HfO₂, less this stack's.", "check_against_measurements": "This method missed its check: for six elements, differences between mean shifts were 0.32 V off, where 0.25 was allowed and predicting no change gives 0.44. That supports a large change's direction, and not its size. The other quantities are unchecked. No measured shift was compared for Ba. No measured shift was compared for Ga.", "limits": "There is no silicon channel, gate metal or fixed charge, and the layer was put at the interface by hand. The potentials have no explicit long-range electrostatics. PET-MAD's energies favour large dipoles more than r²SCAN's do, so it probably exaggerates differences between layers. The slab's free faces can set its gap. The melt's height is fixed by an assumed volume for each oxide, which the added thickness mostly repeats.", "note": "This is one small glass. Its step scatters from glass to glass by 0.6 to 1.2 V, depending on the layer, so only the mean of many is a prediction. A state's shares are as the DFT code divides it among the atoms, and another division would give other shares.", "zero_of_the_shifts": "The blank only adds HfO₂ to HfO₂, which should shift nothing, yet its vacuum step lies 0.26 ± 0.05 V from that of the stack with no layer, for an unknown cause. So the zero of these shifts is unsure by about that much, and those from the blank were mostly more negative than the measured ones.", "threshold_shift_of_all_cells_V": {"mean": -0.695, "standard_error": 0.082, "cells": 128, "mean_from_the_stack_with_no_layer": -0.43}, "r2SCAN": {"vacuum_step_hafnia_less_silica_eV": -0.58, "slab_gap_eV": 3.692, "highest_filled_state_shares": {"Si": 0.03, "O": 0.94, "Hf": 0.0, "Ga": 0.0, "Ba": 0.03}, "lowest_empty_state_shares": {"Si": 0.04, "O": 0.61, "Hf": 0.07, "Ga": 0.18, "Ba": 0.1}, "threshold_shift_V": -1.273, "largest_force_left_eV_per_angstrom": 0.074, "dopants": {"Ba": {"effective_coordination_number": 4.04, "oxygen_bond_angstrom": 2.625, "share_of_its_oxygens_on_Si": 0.56, "share_of_its_oxygens_on_Hf": 0.33}, "Ga": {"effective_coordination_number": 3.96, "oxygen_bond_angstrom": 1.847, "share_of_its_oxygens_on_Si": 0.23, "share_of_its_oxygens_on_Hf": 0.62}}, "Si_O_Si_bridges": 45, "oxygens_on_one_Si": 6, "O_O_bonds": 0}, "structure_from_the_learned_potentials": {"cell_angstrom": [10.5, 10.5, 29.0], "elements": "Si Si Si O O O O O Si O O O O O O O O O Si O Si O O O Si O O O O O Si O Si O O Si Si O Si Si Si O O O Si O O O Si O O Si O Si Si O O O O O O O O Si O O O Si Si O Si Si Hf O O Hf Hf O Hf O O O O O O Hf O Hf O Hf Hf O O Hf Hf O O O O Hf O O Hf O O O O Hf Hf Hf O Hf O O O O O Hf O O O O O Hf O Hf Hf O Hf O O O Hf O Hf O O O O O Hf O O O Ga Ba Ga Ga Ba O O O Ba O O O O O O O Ba Ga", "tags": "101000110010010110110100101010110101100011110110011011010001100101011000122122212221121222221212122211121121112211112121112121221111222221211121111111111111111111", "positions_angstrom": [[4.939, 9.417, 10.487], [5.356, 6.507, 5.822], [5.499, 1.601, 9.17], [4.18, 5.397, 5.66], [1.628, 4.806, 5.589], [1.114, 8.47, 7.756], [4.731, 2.351, 10.397], [4.633, 3.768, 12.519], [8.049, 5.33, 6.033], [6.78, 2.412, 8.486], [0.049, 1.435, 12.419], [6.089, 2.103, 5.969], [2.906, 4.525, 7.885], [2.663, 2.129, 12.22], [0.042, 10.028, 5.957], [8.671, 3.581, 17.82], [5.431, 6.167, 12.566], [6.75, 5.894, 5.228], [2.906, 5.598, 9.126], [5.151, 9.294, 12.077], [1.043, 8.726, 6.163], [5.519, 8.08, 9.737], [2.514, 9.02, 5.604], [9.442, 9.755, 8.29], [0.362, 1.845, 9.429], [4.476, 9.098, 7.508], [3.336, 9.35, 10.284], [7.927, 3.803, 6.542], [1.935, 10.078, 12.381], [8.487, 1.21, 6.738], [0.326, 4.79, 10.314], [1.506, 1.004, 10.222], [0.017, 8.71, 8.913], [0.369, 5.206, 11.886], [3.513, 2.834, 5.948], [1.498, 1.079, 11.847], [9.074, 1.078, 11.595], [0.571, 7.324, 5.503], [4.574, 1.642, 6.321], [4.758, 7.742, 8.342], [4.241, 2.311, 11.949], [9.411, 1.586, 10.041], [5.775, 0.138, 9.841], [5.019, 1.261, 12.903], [0.358, 5.767, 5.942], [0.816, 3.358, 9.804], [0.731, 9.039, 10.281], [5.62, 6.753, 7.404], [9.351, 6.058, 8.468], [1.426, 5.818, 9.718], [9.312, 5.009, 9.711], [4.083, 9.208, 5.927], [3.84, 5.258, 10.434], [1.396, 6.238, 12.67], [9.804, 0.37, 7.161], [9.556, 7.448, 9.252], [4.896, 7.964, 5.202], [0.142, 5.61, 7.563], [4.504, 1.344, 7.926], [7.994, 2.057, 12.192], [2.808, 5.452, 12.969], [0.369, 1.413, 7.865], [4.37, 0.25, 5.503], [4.218, 5.314, 12.046], [9.456, 5.36, 5.207], [2.038, 7.516, 11.868], [3.315, 7.041, 8.508], [2.039, 8.962, 11.182], [5.258, 10.235, 13.438], [8.207, 6.273, 7.354], [3.06, 4.377, 6.261], [7.349, 2.369, 6.95], [6.57, 7.7, 18.349], [10.077, 5.235, 23.742], [6.58, 8.041, 23.797], [8.312, 10.167, 19.689], [1.33, 9.193, 23.366], [10.079, 10.484, 23.743], [8.328, 3.942, 23.37], [6.492, 3.833, 19.302], [1.329, 7.723, 21.975], [1.327, 5.198, 21.784], [3.078, 5.235, 23.737], [10.006, 3.798, 20.027], [4.84, 1.407, 18.162], [3.079, 1.359, 22.267], [1.263, 1.049, 18.056], [8.331, 9.192, 23.37], [6.576, 2.792, 23.798], [6.578, 1.356, 22.272], [1.328, 3.943, 23.365], [8.326, 2.471, 21.984], [6.487, 3.632, 16.328], [3.08, 6.609, 22.267], [8.274, 4.885, 19.648], [4.837, 10.448, 21.785], [4.76, 9.062, 17.979], [3.08, 8.045, 23.793], [4.834, 5.199, 21.786], [4.829, 3.942, 23.368], [3.3, 3.884, 19.442], [3.14, 6.334, 20.169], [1.39, 10.232, 19.674], [8.329, 7.722, 21.981], [6.504, 9.072, 19.817], [8.371, 8.695, 18.154], [8.328, 5.195, 21.787], [3.064, 7.646, 18.474], [10.199, 7.658, 18.442], [2.922, 2.368, 18.104], [4.831, 7.723, 21.979], [10.076, 1.356, 22.27], [3.138, 9.093, 19.91], [8.521, 1.081, 18.263], [1.383, 8.867, 18.094], [6.644, 6.35, 20.128], [8.328, 10.446, 21.788], [6.745, 2.036, 17.686], [6.578, 5.233, 23.744], [10.171, 1.102, 20.198], [4.859, 6.346, 18.145], [4.209, 9.814, 14.617], [1.327, 10.448, 21.783], [10.138, 2.346, 18.614], [10.082, 8.044, 23.793], [4.841, 10.429, 19.643], [4.832, 9.193, 23.368], [1.326, 2.472, 21.976], [1.37, 4.926, 19.656], [3.354, 3.048, 16.408], [6.611, 1.057, 20.08], [9.958, 6.307, 20.008], [6.58, 6.606, 22.271], [4.829, 2.473, 21.978], [10.078, 6.607, 22.269], [6.579, 10.483, 23.746], [3.08, 10.485, 23.736], [10.368, 7.372, 16.517], [3.077, 2.795, 23.791], [8.482, 5.421, 15.017], [4.924, 5.054, 19.712], [3.054, 1.116, 20.09], [10.079, 2.794, 23.795], [10.13, 9.127, 19.915], [9.516, 6.918, 15.034], [7.725, 8.04, 12.182], [7.501, 9.532, 15.508], [4.675, 8.796, 16.094], [4.007, 5.168, 15.594], [0.572, 6.798, 13.921], [7.99, 6.103, 17.952], [6.398, 8.12, 16.203], [7.092, 3.608, 13.592], [8.815, 10.019, 11.582], [1.451, 6.343, 18.312], [1.181, 3.585, 18.142], [6.749, 9.935, 13.867], [3.237, 7.677, 16.306], [6.93, 0.577, 16.35], [8.876, 8.612, 14.647], [1.304, 9.157, 15.301], [7.892, 4.794, 16.625]]}, "structure_after_r2SCAN": {"cell_angstrom": [10.5, 10.5, 29.0], "elements": "Si Si Si O O O O O Si O O O O O O O O O Si O Si O O O Si O O O O O Si O Si O O Si Si O Si Si Si O O O Si O O O Si O O Si O Si Si O O O O O O O O Si O O O Si Si O Si Si Hf O O Hf Hf O Hf O O O O O O Hf O Hf O Hf Hf O O Hf Hf O O O O Hf O O Hf O O O O Hf Hf Hf O Hf O O O O O Hf O O O O O Hf O Hf Hf O Hf O O O Hf O Hf O O O O O Hf O O O Ga Ba Ga Ga Ba O O O Ba O O O O O O O Ba Ga", "tags": "101000110010010110110100101010110101100011110110011011010001100101011000122122212221121222221212122211121121112211112121112121221111222221211121111111111111111111", "positions_angstrom": [[5.052, 9.415, 10.479], [5.356, 6.507, 5.822], [5.52, 1.578, 9.157], [4.18, 5.397, 5.66], [1.628, 4.806, 5.589], [1.114, 8.47, 7.756], [4.733, 2.308, 10.37], [4.782, 3.757, 12.468], [8.049, 5.33, 6.033], [6.78, 2.412, 8.486], [0.122, 1.443, 12.392], [6.089, 2.103, 5.969], [2.906, 4.525, 7.885], [2.764, 2.097, 12.247], [0.042, 10.028, 5.957], [9.311, 3.719, 17.689], [5.591, 6.15, 12.505], [6.75, 5.894, 5.228], [2.95, 5.589, 9.125], [5.348, 9.288, 12.054], [1.043, 8.726, 6.163], [5.551, 8.058, 9.717], [2.514, 9.02, 5.604], [9.442, 9.755, 8.29], [0.4, 1.86, 9.428], [4.476, 9.098, 7.508], [3.446, 9.433, 10.284], [7.927, 3.803, 6.542], [1.999, 10.067, 12.344], [8.487, 1.21, 6.738], [0.378, 4.808, 10.32], [1.56, 1.026, 10.206], [0.017, 8.71, 8.913], [0.479, 5.252, 11.888], [3.513, 2.834, 5.948], [1.573, 1.082, 11.833], [9.138, 1.066, 11.588], [0.571, 7.324, 5.503], [4.574, 1.642, 6.321], [4.758, 7.742, 8.342], [4.34, 2.299, 11.944], [9.451, 1.618, 10.043], [5.872, 0.123, 9.791], [5.179, 1.263, 12.849], [0.358, 5.767, 5.942], [0.856, 3.375, 9.802], [0.804, 9.027, 10.248], [5.62, 6.753, 7.404], [9.351, 6.058, 8.468], [1.473, 5.82, 9.705], [9.354, 5.026, 9.729], [4.083, 9.208, 5.927], [3.946, 5.239, 10.382], [1.594, 6.268, 12.596], [9.804, 0.37, 7.161], [9.558, 7.45, 9.248], [4.896, 7.964, 5.202], [0.142, 5.61, 7.563], [4.504, 1.344, 7.926], [8.052, 2.014, 12.223], [2.974, 5.444, 12.894], [0.369, 1.413, 7.865], [4.37, 0.25, 5.503], [4.373, 5.296, 11.986], [9.456, 5.36, 5.207], [2.239, 7.498, 11.723], [3.315, 7.041, 8.508], [2.133, 8.976, 11.125], [5.528, 10.268, 13.381], [8.207, 6.273, 7.354], [3.06, 4.377, 6.261], [7.349, 2.369, 6.95], [7.185, 7.817, 18.257], [10.727, 5.35, 23.632], [7.23, 8.157, 23.688], [8.939, 10.282, 19.582], [1.98, 9.308, 23.257], [10.729, 10.6, 23.634], [8.977, 4.058, 23.261], [7.142, 3.95, 19.223], [1.979, 7.839, 21.866], [1.977, 5.314, 21.674], [3.727, 5.351, 23.628], [10.646, 3.908, 19.912], [5.463, 1.506, 18.07], [3.729, 1.475, 22.158], [1.887, 1.151, 17.927], [8.98, 9.308, 23.261], [7.225, 2.908, 23.689], [7.228, 1.472, 22.163], [1.978, 4.059, 23.256], [8.976, 2.587, 21.875], [7.029, 3.736, 16.31], [3.729, 6.725, 22.158], [8.921, 5.005, 19.549], [5.487, 10.564, 21.676], [5.343, 9.169, 17.892], [3.729, 8.161, 23.684], [5.484, 5.315, 21.676], [5.479, 4.058, 23.258], [3.96, 4.007, 19.273], [3.774, 6.435, 20.06], [2.009, 10.354, 19.569], [8.979, 7.838, 21.872], [7.112, 9.196, 19.715], [8.982, 8.808, 18.077], [8.978, 5.311, 21.678], [3.674, 7.753, 18.402], [10.816, 7.772, 18.356], [3.548, 2.456, 17.977], [5.481, 7.839, 21.87], [10.726, 1.472, 22.161], [3.751, 9.207, 19.826], [9.156, 1.193, 18.148], [1.992, 8.971, 17.997], [7.279, 6.477, 20.022], [8.978, 10.562, 21.678], [7.361, 2.149, 17.633], [7.228, 5.349, 23.635], [10.821, 1.227, 20.08], [5.484, 6.455, 18.034], [4.551, 9.858, 14.614], [1.977, 10.564, 21.674], [10.769, 2.466, 18.489], [10.732, 8.16, 23.684], [5.457, 10.539, 19.544], [5.482, 9.308, 23.259], [1.976, 2.587, 21.867], [2.014, 5.029, 19.547], [3.946, 3.057, 16.24], [7.252, 1.182, 19.947], [10.59, 6.42, 19.906], [7.23, 6.722, 22.162], [5.479, 2.589, 21.869], [10.728, 6.723, 22.16], [7.229, 10.598, 23.637], [3.73, 10.601, 23.627], [10.875, 7.478, 16.42], [3.726, 2.911, 23.682], [8.827, 5.607, 14.902], [5.572, 5.169, 19.603], [3.676, 1.238, 19.978], [10.729, 2.91, 23.686], [10.755, 9.243, 19.821], [9.896, 7.088, 14.993], [7.928, 8.005, 12.222], [7.97, 9.715, 15.37], [5.207, 8.855, 16.029], [4.359, 5.28, 15.531], [0.89, 6.921, 13.855], [8.593, 6.222, 17.853], [6.952, 8.256, 16.104], [7.275, 3.652, 13.623], [8.923, 10.005, 11.505], [2.064, 6.446, 18.203], [1.825, 3.697, 18.033], [7.029, 9.974, 13.779], [3.777, 7.742, 16.252], [7.521, 0.771, 16.201], [9.318, 8.78, 14.537], [1.811, 9.282, 15.269], [8.427, 4.909, 16.542]]}, "run_times": ["melt and quench of 2 cells with the learned potential PET-MAD, 64 runs (162 atoms): 2,363 to 5,085 s each on 4 vCPUs (AMD EPYC, Intel Xeon).", "r²SCAN relaxation, 128 runs (162 atoms): 105 to 721 s each on 16 vCPUs (AMD EPYC, Intel Xeon).", "HSE06 single point, 4 runs (162 atoms): 420 to 1,134 s each on 16 vCPUs (AMD EPYC, Intel Xeon)."]}